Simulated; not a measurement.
{"formula": "BiTeO4", "space_group": "C2/c", "property": "orbital make-up of the electronic states", "method": {"name": "r²SCAN, with Löwdin's projections of the states", "program": "our DFT code", "known_error": "In our tests on 61 crystals, our DFT code and VASP agreed within 0.05 eV on a centre and 1 point on a share nine times in ten, but another choice of orbitals often changes a share by 10 to 60% of itself, and typically moves a centre by 0.1 eV, or by 0.3 for an early metal's d and 0.7 for a metal's p."}, "notes": ["Our DFT code projects the states on free atoms' orbitals, made orthogonal by Löwdin's method, and our own script averages over energy, so counts and shares are approximate.", "A shell's centre is the mean energy of the middle 80% of its filled states, over all its element's atoms, and its marks are the means around their 10% and 90% points. Its count includes its share of the bonds, so a formally empty shell has one too.", "What a shell has below the lowest energy that is counted, as in the 2s bands of N, O and F, is left out, so its count can be short.", "Energies are from the Fermi level, and states are counted down to −12 eV, or −17 for Bi 6s and Te 5s. A shell may have gaps between its marks, so its centre is a mean and needn't be a level. Weight in a distant band can pull a mark far out, and the centre too.", "Densities of states are of both spins, and are converged to about 5%, except beside narrow peaks and in dips. Those at the Fermi level are averaged over about 0.1 eV, so beside a steep edge they take in its tail.", "The rest of the states lies in shells that aren't named, such as most elements' outer s, or in no orbital, as between the atoms.", "These states are calculated without spin–orbit coupling, which would split Bi 6p and Te 5p."], "structure": {"cell": {"a": 12.359, "b": 5.041, "c": 5.734, "beta": 102.97}, "sites": [["Bi", "4e", 0, 0.2216, 0.25], ["Te", "4c", 0.25, 0.25, 0], ["O", "8f", 0.0953, 0.0844, 0.9631], ["O", "8f", 0.1918, 0.51, 0.214]], "relaxed_in": "r²SCAN", "starting_structure": "a calculated one from the Alexandria database"}, "values": {"filled_shells": {"Bi 6s": {"electrons_per_atom": 1.7, "centre_eV": -10.21, "lower_mark_eV": -12.4, "upper_mark_eV": -3.4}, "Bi 6p": {"electrons_per_atom": 1.4, "centre_eV": -5.51, "lower_mark_eV": -7.5, "upper_mark_eV": -2.8}, "Te 5s": {"electrons_per_atom": 1.2, "centre_eV": -9.96, "lower_mark_eV": -13.6, "upper_mark_eV": -0.5}, "Te 5p": {"electrons_per_atom": 1.4, "centre_eV": -7.3, "lower_mark_eV": -9.0, "upper_mark_eV": -4.6}, "O 2p": {"electrons_per_atom": 4.8, "centre_eV": -4.59, "lower_mark_eV": -7.7, "upper_mark_eV": -3.0}}, "states_at_the_fermi_level_per_eV_per_atom": 0.15, "mean_states_per_eV_per_atom_in_ranges_from_the_fermi_level": {"−1.5 to 0 eV": 0.11, "−0.3 to 0 eV": 0.15, "0 to 0.3 eV": 0.12, "0 to 1.5 eV": 0.11}, "shares_at_the_fermi_level_percent": {"O 2p": 49, "Te 5s": 27, "Bi 6p": 8, "Te 5p": 6, "the rest": 9}, "states_at_the_fermi_level_per_eV_per_atom_of_its_element": {"Bi 6s": 0.004, "Bi 6p": 0.075, "Te 5s": 0.25, "Te 5p": 0.052, "O 2p": 0.11}}, "ground_state": {"method": "r²SCAN", "program": "our DFT code", "energy_above_hull_meV_per_atom": 135, "magnetic_order": "none"}, "notes_on_the_results": {"notes": ["Within 1.5 eV of the Fermi level the density of states, per eV and atom and averaged over about 0.1 eV, is highest (0.18) at +0.60 eV. It stays above half of that from −1.18 to +0.93 eV. Unaveraged, it is under 0.002, as in a gap or a very light band, from about −2.42 to −1.32 eV.", "The remaining notes are on the crystal's structure and ground state.", "The crystal lies 135 meV per atom above another structure of this formula, one from the Materials Project in space group Cc."]}, "run_times": {"this_property": ["Our DFT code, r²SCAN single point with density of states (12 atoms, 448 k-points, 2,352-point k-mesh for the density of states): 52 s on 16 vCPUs (AMD EPYC)."]}}